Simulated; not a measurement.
{"formula": "NaTlHfF6", "space_group": "P-31c", "property": "orbital make-up of the electronic states", "method": {"name": "r²SCAN, with Löwdin's projections of the states", "program": "our DFT code", "known_error": "In our tests on 61 crystals, our DFT code and VASP agreed within 0.05 eV on a centre and 1 point on a share nine times in ten, but another choice of orbitals often changes a share by 10 to 60% of itself, and typically moves a centre by 0.1 eV, or by 0.3 for an early metal's d and 0.7 for a metal's p."}, "notes": ["Our DFT code projects the states on free atoms' orbitals, made orthogonal by Löwdin's method, and our own script averages over energy, so counts and shares are approximate.", "A shell's centre is the mean energy of the middle 80% of its filled states, over all its element's atoms, and its marks are the means around their 10% and 90% points. Its count includes its share of the bonds, so a formally empty shell has one too.", "What a shell has below the lowest energy that is counted, as in the 2s bands of N, O and F, is left out, so its count can be short.", "Energies are from the valence-band top, and states are counted down to −12 eV, or −17 for Tl 6s. A shell may have gaps between its marks, so its centre is a mean and needn't be a level. Weight in a distant band can pull a mark far out, and the centre too.", "The shares of the highest filled and the lowest empty state are means over any states that are degenerate with them. Those within 0.3 eV can differ, since a flatter band nearby can outweigh that state.", "The rest of the states lies in shells that aren't named, such as most elements' outer s, or in no orbital, as between the atoms. Most metals' empty p shells aren't projected on, so their neighbours' counts and shares take in part of that weight.", "These states are calculated without spin–orbit coupling, which would split Hf 5d and Tl 6p.", "The remaining notes are on the crystal's structure and ground state.", "The gap of a halide in r²SCAN is typically 25 to 35% too narrow, by our tests.", "With spin–orbit coupling a gap in r²SCAN is usually too narrow, so it needn't be nearer the real one than the gap without."], "structure": {"cell": {"a": 5.847, "c": 11.385}, "sites": [["Na", "2c", "1/3", "2/3", 0.25], ["Tl", "2b", 0, 0, 0], ["Hf", "2d", "2/3", "1/3", 0.25], ["F", "12i", 0.0366, 0.3973, 0.6512]], "relaxed_in": "r²SCAN", "starting_structure": "a calculated one from the Alexandria database"}, "values": {"filled_shells": {"Tl 6s": {"electrons_per_atom": 1.9, "centre_eV": -1.25, "lower_mark_eV": -4.2, "upper_mark_eV": -0.2}, "Tl 6p": {"electrons_per_atom": 0.3, "centre_eV": -2.99, "lower_mark_eV": -4.0, "upper_mark_eV": -2.1}, "Hf 5d": {"electrons_per_atom": 1.5, "centre_eV": -3.64, "lower_mark_eV": -4.1, "upper_mark_eV": -3.0}, "F 2p": {"electrons_per_atom": 5.6, "centre_eV": -2.64, "lower_mark_eV": -3.9, "upper_mark_eV": -1.9}}, "shares_within_0.3_eV_of_the_valence_band_top_percent": {"Tl 6s": 61, "F 2p": 35, "Hf 5d": 1, "the rest": 2}, "shares_within_0.3_eV_of_the_conduction_band_bottom_percent": {"Tl 6p": 73, "F 2p": 3, "Hf 5d": 2, "the rest": 22}, "shares_of_the_highest_filled_state_percent": {"Tl 6s": 56, "F 2p": 43, "the rest": 1}, "shares_of_the_lowest_empty_state_percent": {"Tl 6p": 67, "F 2p": 2, "the rest": 31}}, "ground_state": {"method": "r²SCAN", "program": "our DFT code", "energy_above_hull_meV_per_atom": 36, "magnetic_order": "none"}, "run_times": {"this_property": ["Our DFT code, r²SCAN single point with density of states (18 atoms, 75 k-points, 605-point k-mesh for the density of states): 54 s on 16 vCPUs (Intel Xeon)."]}}